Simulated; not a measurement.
{"formula": "Tl2EuCl8", "space_group": "P2/c", "property": "relaxed structure and formation energy", "method": {"name": "r²SCAN+rVV10", "program": "our DFT code"}, "notes": ["The values with spin–orbit coupling rest on a further run, with no atom moved and the spins started along c. All the others leave it out. In our tests on six compounds, our DFT code and VASP differed by 0.01 eV per atom on average in the coupling's effect on the formation energy.", "The hull is built from a list of measured and predicted phases of these elements, in the same method. Most of those were relaxed by a learned potential and then loosely by DFT, which in a few left the potential's cell as it was.", "Without spin–orbit coupling, which lowers free atoms of Tl, Pb, Bi and Po, the cohesive energy is too high.", "A label such as Cl1 counts that element's sites, in the structure's order.", "r²SCAN can make the volume of a compound of divalent Eu 5% too small.", "Going by its formulas, the lowest mixture of competing phases holds more trivalent Eu than the crystal does. r²SCAN binds that ion too weakly, and so puts the crystal too low against that mixture, by up to about 30 meV per atom."], "caution": "Some of these results are doubtful; see the notes after them.", "structure": {"cell": {"a": 6.674, "b": 6.967, "c": 13.274, "beta": 105.75}, "sites": [["Tl", "4g", 0.2276, 0.177, 0.4843], ["Eu", "2e", 0, 0.6937, 0.25], ["Cl", "4g", 0.1452, 0.0332, 0.136], ["Cl", "4g", 0.2064, 0.4518, 0.607], ["Cl", "4g", 0.2754, 0.6302, 0.8348], ["Cl", "4g", 0.348, 0.1506, 0.9097]], "relaxed_in": "r²SCAN+rVV10", "before_relaxation": {"source": "a guess, made by putting other elements into another crystal's structure, and relaxing or resizing it with learned potentials", "space_group": "P2/c", "cell": {"a": 7.747, "b": 7.409, "c": 13.422, "beta": 95.03}, "sites": [["Tl", "4g", 0.1441, 0.2422, 0.4118], ["Eu", "2e", 0, 0.8063, 0.25], ["Cl", "4g", 0.1466, 0.1193, 0.1445], ["Cl", "4g", 0.1723, 0.3556, 0.5847], ["Cl", "4g", 0.2354, 0.4943, 0.8172], ["Cl", "4g", 0.2969, 0.0432, 0.8816]]}}, "values": {"formation_energy_eV_per_atom": -1.45, "energy_above_hull_meV_per_atom": 68, "cohesive_energy_eV_per_atom": 3.05, "band_gap_eV": 0.0, "states_at_fermi_level_per_eV_per_atom": null, "unenhanced_sommerfeld_coefficient_mJ_per_K2_per_mol_of_atoms": null, "density_g_per_cm3": 4.72, "volume_Å3_per_atom": 27.0, "magnetic_order": "antiferromagnetic", "kind_of_order_is_decided_in_this_method": false, "net_moment_μB_per_formula_unit": 0.0, "formation_energy_with_spin_orbit_eV_per_atom": -1.435, "band_gap_with_spin_orbit_eV": 0.0, "states_at_fermi_level_with_spin_orbit_per_eV_per_atom": null, "dimensions_of_bonding": 3, "is_polar": false, "nearest_neighbours_Å": {"Tl–Cl": 2.49, "Eu–Cl": 2.82}, "neighbours": {"Tl": "6 Cl at 2.49 to 2.81 Å [TlCl₆ octahedron, uneven bonds, angles 77 to 117°]", "Eu": "8 Cl at 2.82 to 3.10 Å [EuCl₈ triangular dodecahedron]", "Cl1": "2 Tl at 2.66 and 2.75 Å (96° apart) and 1 Eu at 3.10 Å", "Cl2": "1 Tl at 2.54 Å and 1 Eu at 2.82 Å", "Cl3": "1 Tl at 2.49 Å and 1 Eu at 2.93 Å", "Cl4": "2 Tl at 2.70 and 2.81 Å and 1 Eu at 2.90 Å"}, "lowest_mixture_of_other_formulas": [{"formula": "TlCl3", "space_group": "C2/m", "share_of_atoms": 0.606, "formation_energy_eV_per_atom": -0.939, "structure_is_from": "the Materials Project"}, {"formula": "Eu2Cl5", "space_group": "C2/c", "share_of_atoms": 0.318, "formation_energy_eV_per_atom": -2.708, "structure_is_by_analogy": true}, {"formula": "Tl2Cl3", "space_group": "Pnma", "share_of_atoms": 0.076, "formation_energy_eV_per_atom": -1.147, "structure_is_from": "the Materials Project"}], "energy_above_that_mixture_meV_per_atom": 68}, "notes_on_the_results": {"notes": ["DFT reaches this structure both by itself and after a learned potential has taken the relaxation's first steps. No distortion of lower symmetry was looked for, except any that an order of spins or orbitals brings, so the crystal may be unstable against one.", "The crystal's relaxation moved far from the starting structure.", "Through its 6 Cl, Tl shares edges with 2 Tl and 2 Eu, and corners with 2 Eu. Through its 8 Cl, Eu shares edges with 4 Tl, and corners with 4 Tl.", "The crystal's strongest bonds, judged by their lengths, formed layers before its relaxation, and now form a three-dimensional network. A bond that joins them, Tl–Cl, has shortened from 5.15 to 2.81 Å.", "The formation energy is relative to hcp Tl, distorted bcc Eu (antiferromagnetic in r²SCAN+rVV10) and Cl₂ molecules.", "The magnetic order is undecided, since the lowest states are too close to rank with confidence.", "Any gap is under 0.05 eV, as the valence and conduction bands touch or nearly do. r²SCAN puts europium's filled 4f states too high, which often closes a gap. In that functional the crystal's electrons nearly fill whole bands, so the real one may well be a semiconductor.", "r²SCAN+rVV10 can choose the wrong magnetic order in a metal.", "No value is given for the states at the Fermi level or the Sommerfeld coefficient, since the states vary too steeply with energy there for an average to describe them."], "on_the_method": {"known_error": "On compounds with a large volume per atom in our tests, it missed measured formation enthalpies by 0.06 eV per atom and volumes by 1.7% on average. Its competing phases and elements may have used any of our builds. Put on one zero, their energies agreed within 0.13 meV per atom in nine of ten, but about one magnetic run in fifty ended in another state."}}, "run_times": {"relaxation_and_ground_state": ["The learned potential PET-OMat, first guess at the structure, which DFT may not use (22 atoms): 10 s on 4 vCPUs (Intel Xeon).", "Our DFT code, r²SCAN+rVV10 single point, 28 runs (spin-polarised): from 7 s (22 atoms, 36 k-points, light settings) to 47 s (22 atoms, 150 k-points) on 16 vCPUs, summing to 8.7 min.", "Our DFT code, r²SCAN+rVV10 relaxation, 4 runs (22 atoms, spin-polarised): from 17 s (72 k-points, 2 steps) to 65 s (60 k-points, 12 steps) on 16 vCPUs, summing to 2.5 min.", "Our DFT code, r²SCAN+rVV10 single point (22 atoms, 36 k-points, spin-polarised, light settings): 67 s on 16 vCPUs (Intel Xeon).", "Our DFT code, r²SCAN+rVV10 single point with band energies (22 atoms, 150 k-points, bands at 136 k-points, spin-polarised): 92 s on 16 vCPUs (AMD EPYC).", "Our DFT code, r²SCAN+rVV10 single point with density of states (22 atoms, 36 k-points, 288-point k-mesh for the density of states, spin-polarised): 54 s on 16 vCPUs (AMD EPYC).", "Our DFT code, r²SCAN+rVV10+SOC single point with density of states (22 atoms, 36 k-points, 288-point k-mesh for the density of states): 2.9 min on 16 vCPUs (AMD EPYC).", "Together these used 4.7 vCPU-hours."]}}